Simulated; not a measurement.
{"formula": "Rb2MgSnCl6", "space_group": "Fm-3m", "property": "orbital make-up of the electronic states", "method": {"name": "r²SCAN+rVV10, with Löwdin's projections of the states", "program": "our DFT code", "known_error": "In our tests on 61 crystals, our DFT code and VASP agreed within 0.05 eV on a centre and 1 point on a share nine times in ten, but another choice of orbitals often changes a share by 10 to 60% of itself, and typically moves a centre by 0.1 eV, or by 0.3 for an early metal's d and 0.7 for a metal's p."}, "notes": ["Our DFT code projects the states on free atoms' orbitals, made orthogonal by Löwdin's method, and our own script averages over energy, so counts and shares are approximate.", "A shell's centre is the mean energy of the middle 80% of its filled states, over all its element's atoms, and its marks are the means around their 10% and 90% points. Its count includes its share of the bonds, so a formally empty shell has one too.", "Energies are from the valence-band top, and states are counted down to −17 eV. A shell may have gaps between its marks, so its centre is a mean and needn't be a level. Weight in a distant band can pull a mark far out, and the centre too.", "The shares of the highest filled and the lowest empty state are means over any states that are degenerate with them. Those within 0.3 eV can differ, since a flatter band nearby can outweigh that state.", "The rest of the states lies in shells that aren't named, such as most elements' outer s, or in no orbital, as between the atoms. Most metals' empty p shells aren't projected on, so their neighbours' counts and shares take in part of that weight.", "These states are calculated without spin–orbit coupling, which would split Rb 4p and Sn 5p.", "The remaining notes are on the crystal's structure and ground state.", "The gap of a halide in r²SCAN+rVV10 is typically 25 to 35% too narrow, by our tests."], "values": {"filled_shells": {"Rb 4p": {"electrons_per_atom": 6.0, "centre_eV": -10.21, "lower_mark_eV": -10.3, "upper_mark_eV": -10.2}, "Sn 5s": {"electrons_per_atom": 1.9, "centre_eV": -4.33, "lower_mark_eV": -8.2, "upper_mark_eV": -0.1}, "Sn 5p": {"electrons_per_atom": 1.3, "centre_eV": null, "lower_mark_eV": null, "upper_mark_eV": -2.9}, "Cl 3p": {"electrons_per_atom": 5.7, "centre_eV": -2.64, "lower_mark_eV": -4.3, "upper_mark_eV": -1.7}}, "shares_within_0.3_eV_of_the_valence_band_top_percent": {"Cl 3p": 59, "Sn 5s": 37, "the rest": 4}, "shares_within_0.3_eV_of_the_conduction_band_bottom_percent": {"Sn 5p": 63, "Cl 3p": 6, "the rest": 31}, "shares_of_the_highest_filled_state_percent": {"Cl 3p": 60, "Sn 5s": 37, "the rest": 3}, "shares_of_the_lowest_empty_state_percent": {"Sn 5p": 62, "Cl 3p": 3, "the rest": 34}}, "structure": {"cell": {"a": 10.478}, "sites": [["Rb", "8c", 0.25, 0.25, 0.25], ["Mg", "4a", 0, 0, 0], ["Sn", "4b", 0.5, 0.5, 0.5], ["Cl", "24e", 0.2365, 0, 0]], "relaxed_in": "r²SCAN+rVV10", "starting_structure": "a calculated one from the Open Quantum Materials Database"}, "ground_state": {"method": "r²SCAN+rVV10", "program": "our DFT code", "energy_above_hull_meV_per_atom": 45, "magnetic_order": "none"}, "notes_on_the_results": {"notes": ["Part of Sn 5p lies far down, among the s bands, which pull its lower mark down to −14.9 eV, and can pull its centre too, which comes out at −6.05 eV, so neither is given as a value.", "The highest energy at which Rb 4p holds most of the states is −10.18 eV, and the next band begins 2.95 eV above that."]}, "run_times": {"this_property": ["Our DFT code, r²SCAN+rVV10 single point with density of states (10 atoms, 4×4×4 k-mesh, 9×9×9 k-mesh for the density of states): 6 s on 16 vCPUs (AMD EPYC)."]}}